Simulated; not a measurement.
{"formula": "Ir2CrGa", "space_group": "P4/mmm", "property": "altermagnetism and spin splitting", "method": {"name": "r²SCAN", "program": "dft", "known_error": "Its classing of a given order agreed with a second analysis for all 137 antiferromagnets in our tests, so it is as sure as the calculated order and structure."}, "notes": ["In the calculated order, spins are opposed in all of the Cr–Cr pairs at 2.83 Å and in none at 4.01 Å. The real crystal's pattern can be another.", "The values leave out spin–orbit coupling.", "The remaining notes are on the crystal's structure and ground state.", "r²SCAN can give a metal moments that are too large, or that the real one lacks, and can choose the wrong order."], "structure": {"cell": {"a": 2.834, "c": 6.829}, "sites": [["Ir", "2g", 0, 0, 0.2544], ["Cr", "1c", 0.5, 0.5, 0], ["Ga", "1d", 0.5, 0.5, 0.5]], "relaxed_in": "r²SCAN", "starting_structure": "a calculated one from the Alexandria database"}, "values": {"is_altermagnet": false, "largest_spin_moment_within_a_sphere_μB": 2.45}, "ground_state": {"method": "r²SCAN", "program": "dft", "energy_above_hull_meV_per_atom": 0, "magnetic_order": "antiferromagnetic"}, "notes_on_the_results": {"notes": ["It isn't an altermagnet, since a translation takes one spin's atoms to the other's, which makes the two spins' bands the same at every k-point. None of the orders that were searched is one."]}}